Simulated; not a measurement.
{"material": "amorphous B₁O₁.₀₉N₀.₂₇ on 4H-SiC", "family": "amorphous insulators on GaN and silicon carbide", "design": {"channel": "4H-SiC", "host": "B", "guest": null, "share": 0.1, "nitrogen": 0.2}, "what": "one periodic stack of amorphous B₁O₁.₀₉N₀.₂₇ and 4H-SiC(0001), with two interfaces", "formula": "B55C120H24N17O69Si120", "method": "Quenched from the melt with the learned potential PET-MAD, and partly relaxed in r²SCAN with the channel's inner planes held. The barriers use this stack's line-up, HSE06 edges for the channel, and dielectric-dependent PBE0 edges for the vibrating glass. The channel is two mirrored halves, whose backs are capped with hydrogen and face each other across a gap.", "check_against_measurements": {"summary": "Barriers for holes were compared with 18 photoemission values from three groups, mostly of simple oxides on GaN. A change of insulator within one group's values was 0.63 eV off, against 1.03 eV for predicting no change, but among the metal oxides alone it was hardly better than predicting no change. Barriers for electrons failed the same check (1.6 eV off, no better than no change), and oxynitrides, the interface's own dipole and the other properties are unchecked.", "properties": {"barrier for holes": {"bar": "missed, with an error in a change of 0.63 eV, where 0.5 was allowed and predicting no change gives 1.03", "least_change_taken_as_resolved": "0.65 eV"}}, "failed": {"barrier for electrons": "an error in a change of 1.63 eV, against a bar of 0.50 and 1.60 for predicting no change"}}, "known_limit": "Against 12 measured cases on GaN and SiC, ten of this method's conduction edges were within about 0.8 eV, as often high as low. MgO's was about 3 eV too low, and that of an oxide of Al and Ti 1.5 eV too high. So a change in the barrier for electrons between insulators was no better than predicting none.", "caveats": ["By our own rule, a cell is partly crystallised if its cations' strongest Bragg peak is over half a perfect crystal's. Glassy ones have 0.15 to 0.4 of it, and some lie between.", "The hybrid's gaps of these glasses can miss those of real films by about 2 eV either way. Silica's is 9.9 eV against a measured 8.9 (Afanas'ev and Stesmans, 2000), and MgO's barriers on GaN are 2.3 eV for holes and 0.1 for electrons, against a measured 1.2 and 2.8 (Supardan and colleagues, 2019)."], "quench_ps": 13.8, "partly_crystallised": false, "strongest_bragg_peak_of_the_cations": 0.23, "barriers_ev": {"electrons": 3.862, "holes": 1.369}, "r2scan_gap_at_one_k_point_ev": 1.208, "largest_force_left_ev_angstrom": 0.142, "structure_from_learned_potential": {"lattice_angstrom": [[9.228, 5.328, 0.0], [-9.228, 5.328, 0.0], [0.0, 0.0, 48.218]], "sites_fractional": [["Si", 0.0075, 0.5002, 0.5694], ["Si", 0.1629, 0.8307, 0.5668], ["Si", 0.9982, 0.9972, 0.568], ["Si", 0.166, 0.335, 0.5693], ["Si", 0.3346, 0.6752, 0.5674], ["Si", 0.3263, 0.1747, 0.5699], ["Si", 0.5045, 0.5088, 0.5676], ["Si", 0.6667, 0.8321, 0.5675], ["Si", 0.4987, 0.0022, 0.568], ["Si", 0.6589, 0.331, 0.5669], ["Si", 0.8367, 0.6732, 0.5683], ["Si", 0.83, 0.1693, 0.5683], ["C", 0.1679, 0.6686, 0.5539], ["C", 0.331, 0.0049, 0.5572], ["C", 0.1616, 0.1674, 0.5553], ["C", 0.334, 0.506, 0.5564], ["C", 0.5015, 0.837, 0.5553], ["C", 0.4948, 0.3374, 0.5551], ["C", 0.6704, 0.6697, 0.5541], ["C", 0.8319, 0.0013, 0.5564], ["C", 0.6633, 0.1665, 0.5546], ["C", 0.835, 0.5011, 0.558], ["C", 0.0007, 0.8345, 0.5541], ["C", 0.9992, 0.3332, 0.5557], ["Si", 0.1669, 0.6664, 0.5154], ["Si", 0.3327, 0.0015, 0.5167], ["Si", 0.1657, 0.1667, 0.5162], ["Si", 0.3331, 0.5011, 0.5163], ["Si", 0.4999, 0.8335, 0.5158], ["Si", 0.4984, 0.3339, 0.516], ["Si", 0.6676, 0.6671, 0.5155], ["Si", 0.8333, 0.0004, 0.5164], ["Si", 0.666, 0.1663, 0.5158], ["Si", 0.8341, 0.5004, 0.5169], ["Si", 0.0002, 0.8335, 0.5155], ["Si", 0.9999, 0.3333, 0.5164], ["C", 0.1667, 0.5, 0.5032], ["C", 0.3333, 0.8333, 0.5032], ["C", 0.1667, 1.0, 0.5032], ["C", 0.3333, 0.3333, 0.5032], ["C", 0.5, 0.6667, 0.5032], ["C", 0.5, 0.1667, 0.5032], ["C", 0.6667, 0.5, 0.5032], ["C", 0.8333, 0.8333, 0.5032], ["C", 0.6667, 1.0, 0.5032], ["C", 0.8333, 0.3333, 0.5032], ["C", 0.0, 0.6667, 0.5032], ["C", 0.0, 0.1667, 0.5032], ["Si", 0.1667, 0.5, 0.4639], ["Si", 0.3333, 0.8333, 0.4639], ["Si", 0.1667, 1.0, 0.4639], ["Si", 0.3333, 0.3333, 0.4639], ["Si", 0.5, 0.6667, 0.4639], ["Si", 0.5, 0.1667, 0.4639], ["Si", 0.6667, 0.5, 0.4639], ["Si", 0.8333, 0.8333, 0.4639], ["Si", 0.6667, 1.0, 0.4639], ["Si", 0.8333, 0.3333, 0.4639], ["Si", 0.0, 0.6667, 0.4639], ["Si", 0.0, 0.1667, 0.4639], ["C", 0.1667, 0.6667, 0.4508], ["C", 0.3333, 0.0, 0.4508], ["C", 0.1667, 0.1667, 0.4508], ["C", 0.3333, 0.5, 0.4508], ["C", 0.5, 0.8333, 0.4508], ["C", 0.5, 0.3333, 0.4508], ["C", 0.6667, 0.6667, 0.4508], ["C", 0.8333, 0.0, 0.4508], ["C", 0.6667, 0.1667, 0.4508], ["C", 0.8333, 0.5, 0.4508], ["C", 0.0, 0.8333, 0.4508], ["C", 0.0, 0.3333, 0.4508], ["Si", 0.1667, 0.6667, 0.4117], ["Si", 0.3333, 0.0, 0.4117], ["Si", 0.1667, 0.1667, 0.4117], ["Si", 0.3333, 0.5, 0.4117], ["Si", 0.5, 0.8333, 0.4117], ["Si", 0.5, 0.3333, 0.4117], ["Si", 0.6667, 0.6667, 0.4117], ["Si", 0.8333, 0.0, 0.4117], ["Si", 0.6667, 0.1667, 0.4117], ["Si", 0.8333, 0.5, 0.4117], ["Si", 0.0, 0.8333, 0.4117], ["Si", 0.0, 0.3333, 0.4117], ["C", 1.0, 0.5, 0.3987], ["C", 0.1667, 0.8333, 0.3987], ["C", 0.0, 0.0, 0.3987], ["C", 0.1667, 0.3333, 0.3987], ["C", 0.3333, 0.6667, 0.3987], ["C", 0.3333, 0.1667, 0.3987], ["C", 0.5, 0.5, 0.3987], ["C", 0.6667, 0.8333, 0.3987], ["C", 0.5, 1.0, 0.3987], ["C", 0.6667, 0.3333, 0.3987], ["C", 0.8333, 0.6667, 0.3987], ["C", 0.8333, 0.1667, 0.3987], ["Si", 1.0, 0.5, 0.3595], ["Si", 0.1667, 0.8333, 0.3595], ["Si", 0.0, 0.0, 0.3595], ["Si", 0.1667, 0.3333, 0.3595], ["Si", 0.3333, 0.6667, 0.3595], ["Si", 0.3333, 0.1667, 0.3595], ["Si", 0.5, 0.5, 0.3595], ["Si", 0.6667, 0.8333, 0.3595], ["Si", 0.5, 1.0, 0.3595], ["Si", 0.6667, 0.3333, 0.3595], ["Si", 0.8333, 0.6667, 0.3595], ["Si", 0.8333, 0.1667, 0.3595], ["C", 0.1667, 0.6667, 0.3464], ["C", 0.3333, 0.0, 0.3464], ["C", 0.1667, 0.1667, 0.3464], ["C", 0.3333, 0.5, 0.3464], ["C", 0.5, 0.8333, 0.3464], ["C", 0.5, 0.3333, 0.3464], ["C", 0.6667, 0.6667, 0.3464], ["C", 0.8333, 0.0, 0.3464], ["C", 0.6667, 0.1667, 0.3464], ["C", 0.8333, 0.5, 0.3464], ["C", 0.0, 0.8333, 0.3464], ["C", 0.0, 0.3333, 0.3464], ["H", 0.1667, 0.6667, 0.3242], ["H", 0.3333, 0.0, 0.3242], ["H", 0.1667, 0.1667, 0.3242], ["H", 0.3333, 0.5, 0.3242], ["H", 0.5, 0.8333, 0.3242], ["H", 0.5, 0.3333, 0.3242], ["H", 0.6667, 0.6667, 0.3242], ["H", 0.8333, 0.0, 0.3242], ["H", 0.6667, 0.1667, 0.3242], ["H", 0.8333, 0.5, 0.3242], ["H", 0.0, 0.8333, 0.3242], ["H", 0.0, 0.3333, 0.3242], ["Si", 0.9907, 0.4937, 0.9987], ["Si", 0.1805, 0.8451, 0.9978], ["Si", 0.0012, 0.004, 0.0027], ["Si", 0.1637, 0.3289, 0.0002], ["Si", 0.3353, 0.6685, 0.0063], ["Si", 0.3308, 0.1711, 0.0013], ["Si", 0.5088, 0.5028, 0.9977], ["Si", 0.6668, 0.8424, 0.9983], ["Si", 0.5008, 0.0045, 0.0007], ["Si", 0.6701, 0.3348, 0.0016], ["Si", 0.8397, 0.6786, 0.9972], ["Si", 0.8252, 0.1611, 0.0002], ["C", 0.1646, 0.6662, 0.01], ["C", 0.3363, 0.0066, 0.0135], ["C", 0.1662, 0.1692, 0.015], ["C", 0.3363, 0.4998, 0.0111], ["C", 0.4997, 0.8352, 0.014], ["C", 0.5019, 0.3365, 0.0126], ["C", 0.6692, 0.6731, 0.0106], ["C", 0.8324, 0.0002, 0.014], ["C", 0.6658, 0.1679, 0.0147], ["C", 0.8348, 0.5081, 0.0126], ["C", 0.0077, 0.837, 0.0121], ["C", 0.9978, 0.3319, 0.0118], ["Si", 0.1654, 0.6668, 0.052], ["Si", 0.3337, 0.0016, 0.0524], ["Si", 0.1661, 0.1667, 0.0532], ["Si", 0.3346, 0.4997, 0.0523], ["Si", 0.5007, 0.834, 0.0531], ["Si", 0.5007, 0.3341, 0.0521], ["Si", 0.6677, 0.668, 0.0511], ["Si", 0.8327, 0.9998, 0.0525], ["Si", 0.6663, 0.1668, 0.0528], ["Si", 0.8337, 0.5022, 0.0519], ["Si", 0.0016, 0.8335, 0.0517], ["Si", 0.9988, 0.3323, 0.0517], ["C", 0.1667, 0.5, 0.0652], ["C", 0.3333, 0.8333, 0.0652], ["C", 0.1667, 1.0, 0.0652], ["C", 0.3333, 0.3333, 0.0652], ["C", 0.5, 0.6667, 0.0652], ["C", 0.5, 0.1667, 0.0652], ["C", 0.6667, 0.5, 0.0652], ["C", 0.8333, 0.8333, 0.0652], ["C", 0.6667, 1.0, 0.0652], ["C", 0.8333, 0.3333, 0.0652], ["C", 0.0, 0.6667, 0.0652], ["C", 0.0, 0.1667, 0.0652], ["Si", 0.1667, 0.5, 0.1044], ["Si", 0.3333, 0.8333, 0.1044], ["Si", 0.1667, 1.0, 0.1044], ["Si", 0.3333, 0.3333, 0.1044], ["Si", 0.5, 0.6667, 0.1044], ["Si", 0.5, 0.1667, 0.1044], ["Si", 0.6667, 0.5, 0.1044], ["Si", 0.8333, 0.8333, 0.1044], ["Si", 0.6667, 1.0, 0.1044], ["Si", 0.8333, 0.3333, 0.1044], ["Si", 0.0, 0.6667, 0.1044], ["Si", 0.0, 0.1667, 0.1044], ["C", 0.1667, 0.6667, 0.1175], ["C", 0.3333, 0.0, 0.1175], ["C", 0.1667, 0.1667, 0.1175], ["C", 0.3333, 0.5, 0.1175], ["C", 0.5, 0.8333, 0.1175], ["C", 0.5, 0.3333, 0.1175], ["C", 0.6667, 0.6667, 0.1175], ["C", 0.8333, 0.0, 0.1175], ["C", 0.6667, 0.1667, 0.1175], ["C", 0.8333, 0.5, 0.1175], ["C", 0.0, 0.8333, 0.1175], ["C", 0.0, 0.3333, 0.1175], ["Si", 0.1667, 0.6667, 0.1567], ["Si", 0.3333, 0.0, 0.1567], ["Si", 0.1667, 0.1667, 0.1567], ["Si", 0.3333, 0.5, 0.1567], ["Si", 0.5, 0.8333, 0.1567], ["Si", 0.5, 0.3333, 0.1567], ["Si", 0.6667, 0.6667, 0.1567], ["Si", 0.8333, 0.0, 0.1567], ["Si", 0.6667, 0.1667, 0.1567], ["Si", 0.8333, 0.5, 0.1567], ["Si", 0.0, 0.8333, 0.1567], ["Si", 0.0, 0.3333, 0.1567], ["C", 1.0, 0.5, 0.1696], ["C", 0.1667, 0.8333, 0.1696], ["C", 0.0, 0.0, 0.1696], ["C", 0.1667, 0.3333, 0.1696], ["C", 0.3333, 0.6667, 0.1696], ["C", 0.3333, 0.1667, 0.1696], ["C", 0.5, 0.5, 0.1696], ["C", 0.6667, 0.8333, 0.1696], ["C", 0.5, 1.0, 0.1696], ["C", 0.6667, 0.3333, 0.1696], ["C", 0.8333, 0.6667, 0.1696], ["C", 0.8333, 0.1667, 0.1696], ["Si", 1.0, 0.5, 0.2089], ["Si", 0.1667, 0.8333, 0.2089], ["Si", 0.0, 0.0, 0.2089], ["Si", 0.1667, 0.3333, 0.2089], ["Si", 0.3333, 0.6667, 0.2089], ["Si", 0.3333, 0.1667, 0.2089], ["Si", 0.5, 0.5, 0.2089], ["Si", 0.6667, 0.8333, 0.2089], ["Si", 0.5, 1.0, 0.2089], ["Si", 0.6667, 0.3333, 0.2089], ["Si", 0.8333, 0.6667, 0.2089], ["Si", 0.8333, 0.1667, 0.2089], ["C", 0.1667, 0.6667, 0.222], ["C", 0.3333, 0.0, 0.222], ["C", 0.1667, 0.1667, 0.222], ["C", 0.3333, 0.5, 0.222], ["C", 0.5, 0.8333, 0.222], ["C", 0.5, 0.3333, 0.222], ["C", 0.6667, 0.6667, 0.222], ["C", 0.8333, 0.0, 0.222], ["C", 0.6667, 0.1667, 0.222], ["C", 0.8333, 0.5, 0.222], ["C", 0.0, 0.8333, 0.222], ["C", 0.0, 0.3333, 0.222], ["H", 0.1667, 0.6667, 0.2441], ["H", 0.3333, 0.0, 0.2441], ["H", 0.1667, 0.1667, 0.2441], ["H", 0.3333, 0.5, 0.2441], ["H", 0.5, 0.8333, 0.2441], ["H", 0.5, 0.3333, 0.2441], ["H", 0.6667, 0.6667, 0.2441], ["H", 0.8333, 0.0, 0.2441], ["H", 0.6667, 0.1667, 0.2441], ["H", 0.8333, 0.5, 0.2441], ["H", 0.0, 0.8333, 0.2441], ["H", 0.0, 0.3333, 0.2441], ["B", 0.6509, 0.3289, 0.6257], ["N", 0.174, 0.3352, 0.6047], ["O", 0.4423, 0.1113, 0.8835], ["O", 0.4153, 0.1196, 0.7686], ["O", 0.3737, 0.9763, 0.9236], ["O", 0.7866, 0.1374, 0.9677], ["O", 0.2636, 0.5803, 0.8411], ["O", 0.5228, 0.4966, 0.9638], ["B", 0.6873, 0.1129, 0.8546], ["O", 0.8228, 0.539, 0.7221], ["B", 0.4363, 0.7325, 0.885], ["B", 0.4019, 0.4314, 0.6861], ["O", 0.0553, 0.0859, 0.6865], ["B", 0.3323, 0.0312, 0.9016], ["O", 0.4414, 0.9261, 0.7509], ["B", 0.487, 0.421, 0.9386], ["B", 0.2861, 0.7163, 0.8475], ["O", 0.5361, 0.8136, 0.9038], ["N", 0.5564, 0.5099, 0.6802], ["O", 0.8105, 0.6127, 0.9121], ["O", 0.5684, 0.3635, 0.6426], ["O", 0.4141, 0.9484, 0.7995], ["B", 0.2096, 0.4923, 0.6751], ["B", 0.1024, 0.7039, 0.7728], ["O", 0.3624, 0.0711, 0.677], ["B", 0.413, 0.2078, 0.7483], ["O", 0.5839, 0.4137, 0.9216], ["B", 0.406, 0.88, 0.6197], ["O", 0.3119, 0.1849, 0.9677], ["N", 0.8625, 0.7276, 0.9618], ["B", 0.6226, 0.9634, 0.9028], ["O", 0.9149, 0.3759, 0.7943], ["B", 0.804, 0.3714, 0.6645], ["N", 0.0674, 0.5183, 0.604], ["O", 0.434, 0.1866, 0.7208], ["B", 0.9373, 0.8834, 0.9539], ["B", 0.3691, 0.9485, 0.951], ["N", 0.774, 0.4824, 0.6735], ["O", 0.8247, 0.8872, 0.7677], ["O", 0.6141, 0.3026, 0.599], ["B", 0.6275, 0.6659, 0.6792], ["O", 0.7453, 0.9306, 0.8114], ["O", 0.2328, 0.7806, 0.8308], ["O", 0.9831, 0.3054, 0.637], ["O", 0.1447, 0.7855, 0.6005], ["O", 0.142, 0.3888, 0.7918], ["O", 0.4364, 0.2539, 0.8454], ["O", 0.5765, 0.7367, 0.6947], ["B", 0.8862, 0.772, 0.6645], ["N", 0.325, 0.717, 0.6096], ["B", 0.855, 0.2637, 0.6245], ["B", 0.4347, 0.6627, 0.7035], ["B", 0.6958, 0.174, 0.7377], ["N", 0.2224, 0.5132, 0.6451], ["O", 0.8509, 0.7045, 0.6022], ["B", 0.8403, 0.0728, 0.8182], ["O", 0.5893, 0.0829, 0.6686], ["O", 0.1768, 0.314, 0.9666], ["B", 0.3323, 0.5232, 0.8564], ["O", 0.3606, 0.7859, 0.8707], ["B", 0.9649, 0.3187, 0.6953], ["B", 0.8178, 0.3746, 0.7755], ["B", 0.8182, 0.3922, 0.9531], ["N", 0.3188, 0.2723, 0.6863], ["O", 0.4101, 0.5948, 0.8795], ["B", 0.7389, 0.8341, 0.7917], ["B", 0.939, 0.836, 0.6155], ["B", 0.7773, 0.9157, 0.7438], ["O", 0.4884, 0.6706, 0.6376], ["O", 0.652, 0.0942, 0.7153], ["O", 0.3266, 0.3972, 0.8494], ["O", 0.7998, 0.1392, 0.8372], ["O", 0.6591, 0.8744, 0.9657], ["B", 0.8599, 0.7174, 0.931], ["B", 0.105, 0.2481, 0.798], ["B", 0.1082, 0.4131, 0.6229], ["B", 0.6893, 0.1511, 0.689], ["O", 0.9917, 0.9661, 0.6017], ["O", 0.6338, 0.8786, 0.7431], ["B", 0.2692, 0.2745, 0.9548], ["O", 0.6777, 0.0361, 0.9262], ["N", 0.1895, 0.0028, 0.8986], ["B", 0.5565, 0.5525, 0.8], ["B", 0.2742, 0.853, 0.8065], ["N", 0.4535, 0.4097, 0.8058], ["B", 0.5617, 0.6746, 0.6136], ["O", 0.38, 0.903, 0.6463], ["O", 0.0217, 0.6978, 0.7501], ["O", 0.3435, 0.3433, 0.9314], ["N", 0.8252, 0.2803, 0.6846], ["N", 0.6454, 0.6851, 0.796], ["B", 0.3758, 0.18, 0.6952], ["B", 0.0648, 0.9416, 0.9095], ["B", 0.4949, 0.846, 0.7391], ["O", 0.0779, 0.4494, 0.6872], ["B", 0.3517, 0.314, 0.7849], ["O", 0.1708, 0.8307, 0.7868], ["B", 0.1785, 0.1837, 0.6718], ["O", 0.3973, 0.7316, 0.7229], ["O", 0.0009, 0.0063, 0.9686], ["B", 0.3462, 0.6257, 0.6324], ["N", 0.7705, 0.3214, 0.6365], ["N", 0.9366, 0.8718, 0.9239], ["N", 0.7356, 0.2499, 0.7594], ["O", 0.5222, 0.5436, 0.6014], ["O", 0.9756, 0.8366, 0.6427], ["O", 0.9762, 0.1412, 0.807], ["B", 0.4428, 0.0208, 0.6647], ["B", 0.1652, 0.6692, 0.607], ["B", 0.632, 0.4502, 0.6651], ["O", 0.2138, 0.2161, 0.7934], ["O", 0.9549, 0.4645, 0.9651], ["O", 0.3919, 0.3174, 0.7574], ["O", 0.8126, 0.1752, 0.6016], ["N", 0.5032, 0.9915, 0.9657], ["O", 0.1731, 0.1904, 0.644], ["O", 0.6484, 0.8067, 0.6015], ["B", 0.7287, 0.4692, 0.9193], ["O", 0.6917, 0.3414, 0.9681], ["B", 0.218, 0.2398, 0.6176], ["O", 0.7474, 0.7462, 0.6628], ["B", 0.4934, 0.1805, 0.8592], ["B", 0.0604, 0.4537, 0.7892], ["B", 0.9699, 0.0936, 0.7073], ["B", 0.8481, 0.588, 0.6958], ["B", 0.4268, 0.9993, 0.7724], ["O", 0.8163, 0.5015, 0.7704], ["O", 0.8032, 0.3991, 0.925], ["O", 0.8712, 0.9739, 0.7214], ["B", 0.6566, 0.0097, 0.9549], ["O", 0.9813, 0.2263, 0.7127], ["O", 0.6616, 0.0286, 0.8773], ["O", 0.4893, 0.9886, 0.6023], ["O", 0.2999, 0.1897, 0.6033], ["B", 0.4062, 0.3521, 0.8349], ["O", 0.612, 0.1827, 0.8477], ["O", 0.1278, 0.5934, 0.7796], ["N", 0.3366, 0.5217, 0.6916], ["O", 0.929, 0.7298, 0.6882], ["B", 0.8862, 0.5831, 0.7475], ["O", 0.2291, 0.8725, 0.9648]]}, "structure_after_r2scan": {"lattice_angstrom": [[9.228, 5.328, 0.0], [-9.228, 5.328, 0.0], [0.0, 0.0, 48.218]], "sites_fractional": [["Si", 0.0046, 0.4956, 0.5694], ["Si", 0.1621, 0.8261, 0.5671], ["Si", 0.997, 0.992, 0.5686], ["Si", 0.1642, 0.3302, 0.5696], ["Si", 0.3332, 0.6696, 0.5679], ["Si", 0.3254, 0.1702, 0.57], ["Si", 0.5037, 0.5035, 0.5675], ["Si", 0.6643, 0.8275, 0.5677], ["Si", 0.4971, 0.9975, 0.5682], ["Si", 0.6599, 0.3284, 0.5674], ["Si", 0.8348, 0.6685, 0.5681], ["Si", 0.8288, 0.1642, 0.5683], ["C", 0.1669, 0.6644, 0.5538], ["C", 0.3299, 0.001, 0.5573], ["C", 0.1602, 0.1628, 0.5554], ["C", 0.3327, 0.501, 0.5564], ["C", 0.4998, 0.8328, 0.5552], ["C", 0.4951, 0.3328, 0.5553], ["C", 0.669, 0.6662, 0.5539], ["C", 0.8309, 0.9968, 0.5566], ["C", 0.6625, 0.1631, 0.5549], ["C", 0.8335, 0.4978, 0.5574], ["C", 0.0002, 0.8307, 0.5542], ["C", 0.9977, 0.3292, 0.5556], ["Si", 0.1668, 0.6659, 0.5155], ["Si", 0.3325, 0.0008, 0.5169], ["Si", 0.1651, 0.1657, 0.5165], ["Si", 0.3329, 0.5005, 0.5165], ["Si", 0.4997, 0.8329, 0.516], ["Si", 0.4984, 0.3331, 0.5162], ["Si", 0.6674, 0.6666, 0.5156], ["Si", 0.8332, 0.9994, 0.5166], ["Si", 0.6656, 0.1656, 0.516], ["Si", 0.8338, 0.4998, 0.5169], ["Si", 0.0003, 0.833, 0.5157], ["Si", 0.9997, 0.3327, 0.5165], ["C", 0.1667, 0.5, 0.5032], ["C", 0.3333, 0.8333, 0.5032], ["C", 0.1667, 1.0, 0.5032], ["C", 0.3333, 0.3333, 0.5032], ["C", 0.5, 0.6667, 0.5032], ["C", 0.5, 0.1667, 0.5032], ["C", 0.6667, 0.5, 0.5032], ["C", 0.8333, 0.8333, 0.5032], ["C", 0.6667, 1.0, 0.5032], ["C", 0.8333, 0.3333, 0.5032], ["C", 0.0, 0.6667, 0.5032], ["C", 0.0, 0.1667, 0.5032], ["Si", 0.1667, 0.5, 0.4639], ["Si", 0.3333, 0.8333, 0.4639], ["Si", 0.1667, 1.0, 0.4639], ["Si", 0.3333, 0.3333, 0.4639], ["Si", 0.5, 0.6667, 0.4639], ["Si", 0.5, 0.1667, 0.4639], ["Si", 0.6667, 0.5, 0.4639], ["Si", 0.8333, 0.8333, 0.4639], ["Si", 0.6667, 1.0, 0.4639], ["Si", 0.8333, 0.3333, 0.4639], ["Si", 0.0, 0.6667, 0.4639], ["Si", 0.0, 0.1667, 0.4639], ["C", 0.1667, 0.6667, 0.4508], ["C", 0.3333, 0.0, 0.4508], ["C", 0.1667, 0.1667, 0.4508], ["C", 0.3333, 0.5, 0.4508], ["C", 0.5, 0.8333, 0.4508], ["C", 0.5, 0.3333, 0.4508], ["C", 0.6667, 0.6667, 0.4508], ["C", 0.8333, 0.0, 0.4508], ["C", 0.6667, 0.1667, 0.4508], ["C", 0.8333, 0.5, 0.4508], ["C", 0.0, 0.8333, 0.4508], ["C", 0.0, 0.3333, 0.4508], ["Si", 0.1667, 0.6667, 0.4117], ["Si", 0.3333, 0.0, 0.4117], ["Si", 0.1667, 0.1667, 0.4117], ["Si", 0.3333, 0.5, 0.4117], ["Si", 0.5, 0.8333, 0.4117], ["Si", 0.5, 0.3333, 0.4117], ["Si", 0.6667, 0.6667, 0.4117], ["Si", 0.8333, 0.0, 0.4117], ["Si", 0.6667, 0.1667, 0.4117], ["Si", 0.8333, 0.5, 0.4117], ["Si", 0.0, 0.8333, 0.4117], ["Si", 0.0, 0.3333, 0.4117], ["C", 1.0, 0.5, 0.3987], ["C", 0.1667, 0.8333, 0.3987], ["C", 0.0, 0.0, 0.3987], ["C", 0.1667, 0.3333, 0.3987], ["C", 0.3333, 0.6667, 0.3987], ["C", 0.3333, 0.1667, 0.3987], ["C", 0.5, 0.5, 0.3987], ["C", 0.6667, 0.8333, 0.3987], ["C", 0.5, 1.0, 0.3987], ["C", 0.6667, 0.3333, 0.3987], ["C", 0.8333, 0.6667, 0.3987], ["C", 0.8333, 0.1667, 0.3987], ["Si", 1.0, 0.5, 0.3595], ["Si", 0.1667, 0.8333, 0.3595], ["Si", 0.0, 0.0, 0.3595], ["Si", 0.1667, 0.3333, 0.3595], ["Si", 0.3333, 0.6667, 0.3595], ["Si", 0.3333, 0.1667, 0.3595], ["Si", 0.5, 0.5, 0.3595], ["Si", 0.6667, 0.8333, 0.3595], ["Si", 0.5, 1.0, 0.3595], ["Si", 0.6667, 0.3333, 0.3595], ["Si", 0.8333, 0.6667, 0.3595], ["Si", 0.8333, 0.1667, 0.3595], ["C", 0.1667, 0.6667, 0.3464], ["C", 0.3333, 0.0, 0.3464], ["C", 0.1667, 0.1667, 0.3464], ["C", 0.3333, 0.5, 0.3464], ["C", 0.5, 0.8333, 0.3464], ["C", 0.5, 0.3333, 0.3464], ["C", 0.6667, 0.6667, 0.3464], ["C", 0.8333, 0.0, 0.3464], ["C", 0.6667, 0.1667, 0.3464], ["C", 0.8333, 0.5, 0.3464], ["C", 0.0, 0.8333, 0.3464], ["C", 0.0, 0.3333, 0.3464], ["H", 0.1667, 0.6667, 0.3242], ["H", 0.3333, 0.0, 0.3242], ["H", 0.1667, 0.1667, 0.3242], ["H", 0.3333, 0.5, 0.3242], ["H", 0.5, 0.8333, 0.3242], ["H", 0.5, 0.3333, 0.3242], ["H", 0.6667, 0.6667, 0.3242], ["H", 0.8333, 0.0, 0.3242], ["H", 0.6667, 0.1667, 0.3242], ["H", 0.8333, 0.5, 0.3242], ["H", 0.0, 0.8333, 0.3242], ["H", 0.0, 0.3333, 0.3242], ["Si", 0.9914, 0.4929, 0.9988], ["Si", 0.1808, 0.8429, 0.9979], ["Si", 0.0015, 0.0022, 0.0021], ["Si", 0.163, 0.3277, 0.0003], ["Si", 0.3358, 0.6677, 0.0061], ["Si", 0.3307, 0.1701, 0.001], ["Si", 0.5087, 0.5011, 0.9974], ["Si", 0.6673, 0.8401, 0.9986], ["Si", 0.5009, 0.0034, 0.0004], ["Si", 0.6708, 0.334, 0.0013], ["Si", 0.8405, 0.6771, 0.997], ["Si", 0.8255, 0.16, 0.9999], ["C", 0.1647, 0.6647, 0.0105], ["C", 0.3363, 0.006, 0.0134], ["C", 0.1659, 0.1677, 0.0149], ["C", 0.3363, 0.4989, 0.0111], ["C", 0.4999, 0.8342, 0.0141], ["C", 0.5023, 0.3351, 0.0125], ["C", 0.6693, 0.671, 0.0105], ["C", 0.8338, 0.9995, 0.0139], ["C", 0.6662, 0.1672, 0.0146], ["C", 0.8352, 0.5069, 0.0128], ["C", 0.008, 0.8359, 0.0122], ["C", 0.9978, 0.3309, 0.0119], ["Si", 0.1653, 0.6664, 0.0521], ["Si", 0.3337, 0.0017, 0.0522], ["Si", 0.1658, 0.1662, 0.053], ["Si", 0.3346, 0.4996, 0.0522], ["Si", 0.5007, 0.8337, 0.053], ["Si", 0.5009, 0.3337, 0.0519], ["Si", 0.6677, 0.6675, 0.0509], ["Si", 0.8332, 0.9997, 0.0523], ["Si", 0.6661, 0.1666, 0.0526], ["Si", 0.8337, 0.5019, 0.0518], ["Si", 0.0017, 0.8334, 0.0516], ["Si", 0.9986, 0.3317, 0.0517], ["C", 0.1667, 0.5, 0.0652], ["C", 0.3333, 0.8333, 0.0652], ["C", 0.1667, 1.0, 0.0652], ["C", 0.3333, 0.3333, 0.0652], ["C", 0.5, 0.6667, 0.0652], ["C", 0.5, 0.1667, 0.0652], ["C", 0.6667, 0.5, 0.0652], ["C", 0.8333, 0.8333, 0.0652], ["C", 0.6667, 1.0, 0.0652], ["C", 0.8333, 0.3333, 0.0652], ["C", 0.0, 0.6667, 0.0652], ["C", 0.0, 0.1667, 0.0652], ["Si", 0.1667, 0.5, 0.1044], ["Si", 0.3333, 0.8333, 0.1044], ["Si", 0.1667, 1.0, 0.1044], ["Si", 0.3333, 0.3333, 0.1044], ["Si", 0.5, 0.6667, 0.1044], ["Si", 0.5, 0.1667, 0.1044], ["Si", 0.6667, 0.5, 0.1044], ["Si", 0.8333, 0.8333, 0.1044], ["Si", 0.6667, 1.0, 0.1044], ["Si", 0.8333, 0.3333, 0.1044], ["Si", 0.0, 0.6667, 0.1044], ["Si", 0.0, 0.1667, 0.1044], ["C", 0.1667, 0.6667, 0.1175], ["C", 0.3333, 0.0, 0.1175], ["C", 0.1667, 0.1667, 0.1175], ["C", 0.3333, 0.5, 0.1175], ["C", 0.5, 0.8333, 0.1175], ["C", 0.5, 0.3333, 0.1175], ["C", 0.6667, 0.6667, 0.1175], ["C", 0.8333, 0.0, 0.1175], ["C", 0.6667, 0.1667, 0.1175], ["C", 0.8333, 0.5, 0.1175], ["C", 0.0, 0.8333, 0.1175], ["C", 0.0, 0.3333, 0.1175], ["Si", 0.1667, 0.6667, 0.1567], ["Si", 0.3333, 0.0, 0.1567], ["Si", 0.1667, 0.1667, 0.1567], ["Si", 0.3333, 0.5, 0.1567], ["Si", 0.5, 0.8333, 0.1567], ["Si", 0.5, 0.3333, 0.1567], ["Si", 0.6667, 0.6667, 0.1567], ["Si", 0.8333, 0.0, 0.1567], ["Si", 0.6667, 0.1667, 0.1567], ["Si", 0.8333, 0.5, 0.1567], ["Si", 0.0, 0.8333, 0.1567], ["Si", 0.0, 0.3333, 0.1567], ["C", 1.0, 0.5, 0.1696], ["C", 0.1667, 0.8333, 0.1696], ["C", 0.0, 0.0, 0.1696], ["C", 0.1667, 0.3333, 0.1696], ["C", 0.3333, 0.6667, 0.1696], ["C", 0.3333, 0.1667, 0.1696], ["C", 0.5, 0.5, 0.1696], ["C", 0.6667, 0.8333, 0.1696], ["C", 0.5, 1.0, 0.1696], ["C", 0.6667, 0.3333, 0.1696], ["C", 0.8333, 0.6667, 0.1696], ["C", 0.8333, 0.1667, 0.1696], ["Si", 1.0, 0.5, 0.2089], ["Si", 0.1667, 0.8333, 0.2089], ["Si", 0.0, 0.0, 0.2089], ["Si", 0.1667, 0.3333, 0.2089], ["Si", 0.3333, 0.6667, 0.2089], ["Si", 0.3333, 0.1667, 0.2089], ["Si", 0.5, 0.5, 0.2089], ["Si", 0.6667, 0.8333, 0.2089], ["Si", 0.5, 1.0, 0.2089], ["Si", 0.6667, 0.3333, 0.2089], ["Si", 0.8333, 0.6667, 0.2089], ["Si", 0.8333, 0.1667, 0.2089], ["C", 0.1667, 0.6667, 0.222], ["C", 0.3333, 0.0, 0.222], ["C", 0.1667, 0.1667, 0.222], ["C", 0.3333, 0.5, 0.222], ["C", 0.5, 0.8333, 0.222], ["C", 0.5, 0.3333, 0.222], ["C", 0.6667, 0.6667, 0.222], ["C", 0.8333, 0.0, 0.222], ["C", 0.6667, 0.1667, 0.222], ["C", 0.8333, 0.5, 0.222], ["C", 0.0, 0.8333, 0.222], ["C", 0.0, 0.3333, 0.222], ["H", 0.1667, 0.6667, 0.2441], ["H", 0.3333, 0.0, 0.2441], ["H", 0.1667, 0.1667, 0.2441], ["H", 0.3333, 0.5, 0.2441], ["H", 0.5, 0.8333, 0.2441], ["H", 0.5, 0.3333, 0.2441], ["H", 0.6667, 0.6667, 0.2441], ["H", 0.8333, 0.0, 0.2441], ["H", 0.6667, 0.1667, 0.2441], ["H", 0.8333, 0.5, 0.2441], ["H", 0.0, 0.8333, 0.2441], ["H", 0.0, 0.3333, 0.2441], ["B", 0.6405, 0.3015, 0.6274], ["N", 0.1691, 0.3269, 0.605], ["O", 0.4544, 0.0459, 0.8799], ["O", 0.4319, 0.0529, 0.7636], ["O", 0.3687, 0.9493, 0.923], ["O", 0.7864, 0.1352, 0.9675], ["O", 0.359, 0.5333, 0.8403], ["O", 0.5221, 0.4936, 0.9636], ["B", 0.7312, 0.0648, 0.8577], ["O", 0.8347, 0.5157, 0.7236], ["B", 0.4634, 0.6973, 0.8875], ["B", 0.3995, 0.4059, 0.6871], ["O", 0.0624, 0.0599, 0.6854], ["B", 0.3414, 0.998, 0.8983], ["O", 0.5077, 0.8767, 0.761], ["B", 0.4831, 0.4156, 0.9384], ["B", 0.3372, 0.6491, 0.8447], ["O", 0.5309, 0.7867, 0.909], ["N", 0.5543, 0.4876, 0.6815], ["O", 0.7946, 0.6102, 0.9124], ["O", 0.5598, 0.34, 0.6437], ["O", 0.4161, 0.9071, 0.8026], ["B", 0.2018, 0.4659, 0.6751], ["B", 0.1436, 0.6208, 0.7667], ["O", 0.3612, 0.0487, 0.6745], ["B", 0.4349, 0.1577, 0.747], ["O", 0.5772, 0.3986, 0.9225], ["B", 0.4054, 0.8634, 0.6192], ["O", 0.3112, 0.1854, 0.9675], ["N", 0.871, 0.7255, 0.9617], ["B", 0.6309, 0.9314, 0.905], ["O", 0.9555, 0.3216, 0.7939], ["B", 0.7823, 0.323, 0.6676], ["N", 0.0629, 0.5113, 0.6039], ["O", 0.4464, 0.1513, 0.7185], ["B", 0.9572, 0.8802, 0.9534], ["B", 0.3694, 0.9376, 0.9506], ["N", 0.7613, 0.4404, 0.6759], ["O", 0.8549, 0.8724, 0.7704], ["O", 0.6284, 0.3078, 0.5998], ["B", 0.6199, 0.6415, 0.6779], ["O", 0.7896, 0.887, 0.8167], ["O", 0.2633, 0.6799, 0.8256], ["O", 0.9748, 0.2975, 0.6369], ["O", 0.1455, 0.7793, 0.6007], ["O", 0.1755, 0.3162, 0.7923], ["O", 0.4839, 0.1974, 0.8403], ["O", 0.5616, 0.7143, 0.6902], ["B", 0.879, 0.7426, 0.6639], ["N", 0.3226, 0.7034, 0.6084], ["B", 0.842, 0.2388, 0.6257], ["B", 0.4302, 0.6341, 0.7032], ["B", 0.716, 0.1226, 0.7417], ["N", 0.2152, 0.5026, 0.6454], ["O", 0.8484, 0.6967, 0.6019], ["B", 0.8913, 0.0254, 0.8243], ["O", 0.5762, 0.0306, 0.675], ["O", 0.1727, 0.3117, 0.9668], ["B", 0.4296, 0.4984, 0.8601], ["O", 0.3856, 0.7282, 0.8686], ["B", 0.9588, 0.2809, 0.6962], ["B", 0.8566, 0.3277, 0.7763], ["B", 0.822, 0.3962, 0.953], ["N", 0.3223, 0.2467, 0.6872], ["O", 0.4738, 0.5748, 0.8845], ["B", 0.7755, 0.8015, 0.7942], ["B", 0.938, 0.8255, 0.6158], ["B", 0.8048, 0.8746, 0.7448], ["O", 0.4818, 0.6535, 0.6371], ["O", 0.6683, 0.0419, 0.7193], ["O", 0.4588, 0.3892, 0.8569], ["O", 0.8536, 0.097, 0.8428], ["O", 0.6591, 0.8713, 0.9662], ["B", 0.8678, 0.7141, 0.9308], ["B", 0.1504, 0.1848, 0.8022], ["B", 0.1009, 0.4035, 0.6232], ["B", 0.6854, 0.1038, 0.6934], ["O", 0.991, 0.9577, 0.6023], ["O", 0.6587, 0.8015, 0.7399], ["B", 0.2656, 0.2734, 0.9548], ["O", 0.6779, 0.0241, 0.9262], ["N", 0.2077, 0.9929, 0.8938], ["B", 0.5954, 0.5173, 0.7999], ["B", 0.2932, 0.7754, 0.8047], ["N", 0.4974, 0.3731, 0.8063], ["B", 0.559, 0.6638, 0.6135], ["O", 0.3833, 0.878, 0.6462], ["O", 0.0678, 0.6195, 0.7433], ["O", 0.3391, 0.343, 0.9315], ["N", 0.8138, 0.2385, 0.6874], ["N", 0.684, 0.6505, 0.7956], ["B", 0.3802, 0.1531, 0.6943], ["B", 0.0883, 0.9328, 0.9072], ["B", 0.5281, 0.7936, 0.7422], ["O", 0.0672, 0.4113, 0.6869], ["B", 0.3948, 0.2662, 0.7871], ["O", 0.1984, 0.741, 0.7827], ["B", 0.1846, 0.1641, 0.6718], ["O", 0.4102, 0.6944, 0.7267], ["O", 0.0072, 0.0027, 0.9681], ["B", 0.3404, 0.6105, 0.6324], ["N", 0.7395, 0.2668, 0.6398], ["N", 0.967, 0.8658, 0.9238], ["N", 0.7532, 0.2003, 0.7632], ["O", 0.5238, 0.5344, 0.6011], ["O", 0.9723, 0.8192, 0.6428], ["O", 0.0308, 0.0837, 0.8151], ["B", 0.4409, 0.989, 0.666], ["B", 0.163, 0.661, 0.6069], ["B", 0.6253, 0.4219, 0.6667], ["O", 0.2645, 0.1608, 0.7978], ["O", 0.9578, 0.4652, 0.9654], ["O", 0.4264, 0.2683, 0.7592], ["O", 0.8094, 0.1614, 0.6015], ["N", 0.504, 0.9893, 0.9655], ["O", 0.1783, 0.1902, 0.6446], ["O", 0.6429, 0.7976, 0.6016], ["B", 0.7224, 0.4663, 0.9196], ["O", 0.6951, 0.3423, 0.968], ["B", 0.2173, 0.2348, 0.6179], ["O", 0.7412, 0.7183, 0.6614], ["B", 0.5274, 0.1229, 0.8572], ["B", 0.0983, 0.3834, 0.7869], ["B", 0.9822, 0.0629, 0.7076], ["B", 0.8431, 0.5535, 0.6967], ["B", 0.4515, 0.948, 0.7749], ["O", 0.867, 0.4595, 0.7701], ["O", 0.8079, 0.4066, 0.9252], ["O", 0.9016, 0.9432, 0.7233], ["B", 0.6563, 0.0053, 0.9549], ["O", 0.9821, 0.1899, 0.7128], ["O", 0.6929, 0.9712, 0.8792], ["O", 0.4845, 0.9774, 0.6024], ["O", 0.3004, 0.1863, 0.6032], ["B", 0.4776, 0.318, 0.8354], ["O", 0.6558, 0.1318, 0.8497], ["O", 0.1693, 0.5108, 0.7726], ["N", 0.3281, 0.4915, 0.6917], ["O", 0.9179, 0.6929, 0.6869], ["B", 0.922, 0.5336, 0.7456], ["O", 0.23, 0.8651, 0.9651]]}, "definitions": "The barrier for holes is the channel's valence edge less the insulator's, and that for electrons is the insulator's conduction edge less the channel's. By our own rule, the glass's valence edge passes over one filled level for every 20 anions, which in oxides usually puts it 0.2 to 0.7 eV under the highest, and with nitrogen can put it further. Its conduction edge passes over up to as many empty levels that are spread over fewer than ten atoms.", "run_times": ["r²SCAN and HSE06 on the channel's crystal (8 atoms): 8 s on 16 vCPUs (Intel Xeon).", "melt, quench and vibrations of the glass with PET-MAD, 6 runs (137 atoms): 1,628 to 3,449 s each on 4 vCPUs (AMD EPYC, Intel Xeon).", "r²SCAN relaxation of the glass in the DFT code, 6 runs (137 atoms): 357 to 791 s each on 16 vCPUs (AMD EPYC, Intel Xeon).", "levels of the glass in the DFT code, once with HSE06 and twice with dielectric-dependent PBE0, 6 runs (137 atoms): 206 to 301 s each on 16 vCPUs (AMD EPYC).", "melt and quench of the insulator on the channel with PET-MAD, 10 runs (309 atoms): 656 to 1,966 s each on 16 vCPUs (AMD EPYC, Intel Xeon).", "r²SCAN relaxation of the stack in the DFT code, 10 runs (405 atoms): 210 to 506 s each on 16 vCPUs (Intel Xeon)."]}